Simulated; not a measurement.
{"formula": "IrPtGe2", "space_group": "Pmn2_1", "property": "Bader charges", "method": {"name": "r²SCAN, with Bader's analysis of the density", "program": "our DFT code", "known_error": "In our tests on over 100 crystals, our DFT code's and VASP's mean charges of an element differed by 0.01 e in the median, and by about 0.3 e at most, in perchlorates, where our DFT code's match a calculation with all the electrons."}, "notes": ["A Bader charge is not an oxidation state: in a salt it's usually smaller, and in an alloy it also counts how the atoms share the space.", "Our own script averages the atoms' charges, and gives any maximum of the density on a bond between two like atoms of a non-metal or metalloid to those atoms.", "Electrons between the atoms, as in an electride, count as an atom's unless the density has a maximum there.", "The values leave out spin–orbit coupling."], "values": {"mean_charges_e": {"Ir": -0.61, "Pt": -0.66, "Ge": 0.63}, "mean_basin_volumes_Å3": {"Ir": 18.8, "Pt": 18.8, "Ge": 13.1}}, "structure": {"cell": {"a": 3.678, "b": 5.551, "c": 6.234}, "sites": [["Ir", "2a", 0, 0.2473, 0], ["Pt", "2a", 0, 0.7493, 0.0967], ["Ge", "2a", 0, 0.4415, 0.3797], ["Ge", "2a", 0, 0.9355, 0.7126]], "relaxed_in": "r²SCAN", "starting_structure": "a calculated one from the Open Quantum Materials Database"}, "ground_state": {"method": "r²SCAN", "program": "our DFT code", "energy_above_hull_meV_per_atom": 7, "magnetic_order": "none"}, "notes_on_the_results": {"notes": ["The remaining notes are on the crystal's structure and ground state.", "The crystal lies 7 meV per atom above another structure of this formula, one from OQMD in space group Pmc2_1."]}, "run_times": {"this_property": ["Our DFT code, r²SCAN single point with Bader charges (8 atoms, 700 k-points): 46 s on 4 vCPUs (AMD EPYC)."]}}